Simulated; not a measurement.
{"formula": "Cs2IrOCl5", "space_group": "Cmcm", "property": "effective masses", "method": {"name": "r²SCAN+rVV10 without spin–orbit coupling or phonons, as the bare bands' conductivity masses, averaged over each edge's carriers at 300 K", "program": "The DFT code and BoltzTraP2 26.3.1", "known_error": "We have no test on magnets or on bands as narrow as its electrons' and holes', whose masses depend strongly on the functional, and whose real carriers often hop as small polarons."}, "notes": ["A carrier's mass is the harmonic mean over directions.", "The distance to the next band is the least at one k-point, among the states within 0.1 eV of the edge.", "Spin–orbit coupling on its heavy atoms can change the masses markedly.", "The moments are held in their order, which a real crystal may have lost at 300 K. Another order, even of nearly the same energy, can halve or double a heavy mass.", "Values are capped at 50 mₑ. A heavier mass is only rough, and the interpolation's noise can make it far too light.", "The remaining notes are on the crystal's structure and ground state.", "Without a U, the gap in r²SCAN+rVV10 of a compound with moments on an open d shell can be several times too narrow.", "The magnetic orders were compared without spin–orbit coupling, which is strong on Ir, and can change which is lowest.", "r²SCAN+rVV10 can choose the wrong magnetic order, or give one to a crystal that really has none."], "caution": "Some of these results are doubtful; see the notes after them.", "values": {"electron_mass_mₑ": "over 50", "electron_masses_by_direction_mₑ": {"along a": "over 50", "along c": "over 50", "along b": "over 50"}, "electron_density_of_states_mass_mₑ": 21, "effective_density_of_conduction_states_at_300_K_per_cm3": 2.5e+21, "distance_to_the_next_conduction_band_of_its_spin_eV": 0.0, "hole_mass_mₑ": 17, "hole_masses_by_direction_mₑ": {"along c": 7.7, "along a": 37, "along b": "over 50"}, "hole_density_of_states_mass_mₑ": 13, "effective_density_of_valence_states_at_300_K_per_cm3": 1.2e+21, "distance_to_the_next_valence_band_of_its_spin_eV": 0.0}, "structure": {"cell": {"a": 7.086, "b": 16.304, "c": 8.526}, "sites": [["Cs", "4c", 0, 0.0316, 0.25], ["Cs", "4c", 0, 0.7255, 0.25], ["Ir", "4c", 0, 0.3896, 0.25], ["O", "4c", 0, 0.4987, 0.25], ["Cl", "4c", 0, 0.2419, 0.25], ["Cl", "16h", 0.2351, 0.3832, 0.0554]], "relaxed_in": "r²SCAN+rVV10", "starting_structure": "a calculated one from the Materials Project"}, "ground_state": {"method": "r²SCAN+rVV10", "program": "dft", "energy_above_hull_meV_per_atom": 34, "magnetic_order": "antiferromagnetic"}, "notes_on_the_results": {"notes": ["Electrons: 90 mₑ along a, 150 along c and 2100 along b, with a harmonic mean of 170. Their density-of-states mass, with all bands and valleys, is 21.5 mₑ. At the edge's own wavevector, the next band of its spin lies 0.03 eV higher. Among the states within 0.1 eV of the edge, that vertical distance falls to zero.", "Holes: 7.70 mₑ along c, 37.2 along a and 54 along b, with a harmonic mean of 17.1. Their density-of-states mass, with all bands and valleys, is 13.3 mₑ. At the edge's own wavevector, the next band of its spin lies 0.02 eV lower. Among the states within 0.1 eV of the edge, that vertical distance falls to zero.", "The gap of these bands, 1.62 eV, is well under HSE06's, 2.84, so their edges may be other states than the real ones, or have other shapes.", "The magnetic cell is twice as large as the crystal's primitive cell. That folds the bands, so the next band can be the same one, brought from another wavevector.", "The remaining notes are on the crystal's structure and ground state.", "By the formula's charges, its Ir has four 5d electrons, and in an octahedron spin–orbit coupling usually leaves such an ion with no moment (J = 0). So the real crystal may well have no moments on Ir, and no order of them. In our tests K₂OsBr₆ and Ba₂YIrO₆ kept their moments even with the coupling, though both are really non-magnetic (Warzanowski et al., doi:10.1103/PhysRevB.108.125120, 2023; and Hammerath et al., arXiv:1707.06027, 2017)."]}, "run_times": {"this_property": ["r²SCAN+rVV10 single point with band energies, 8 runs (36 atoms, 72 k-points, spin-polarised): from 45 s (bands at 1 k-point) to 3.6 min (bands at 160 k-points) on 16 vCPUs (AMD EPYC), summing to 18 min.", "BoltzTraP2, band interpolation and Boltzmann transport (36 atoms, 24 bands, 123 irreducible k-points): 5 s on 4 vCPUs (AMD EPYC).", "Together these used 4.9 vCPU-hours."]}}